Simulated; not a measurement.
{"formula": "LaNiC", "space_group": "P-1", "property": "plasma frequency and Fermi velocity", "method": {"name": "r²SCAN", "program": "The DFT code and BoltzTraP2 26.3.1", "known_error": "In our tests on 28 metals, its plasma frequencies missed the measured ones by 13% in the median and were mostly too high, most of all in the magnets Fe and FeSn, at 1.7 and 2.6 times the measured."}, "notes": ["BoltzTraP2 interpolated the bands from 1042 irreducible k-points. The sums over the Fermi surface are at 300 K, without spin–orbit coupling. The plasma frequency is Drude's, unscreened. All electrons are taken to have one mean free path λ, which isn't calculated. Correlations that make electrons heavier are left out."], "values": {"plasma_frequency_eV": 3.44, "rms_fermi_velocity_1e5_m_per_s": 3.81, "resistivity_times_mean_free_path_1e-16_ohm_m2": 17.1, "lowest_plasma_frequency_eV": 2.93, "highest_plasma_frequency_eV": 3.93, "resistivity_times_mean_free_path_along_best_axis_1e-16_ohm_m2": 13.9, "resistivity_times_mean_free_path_along_worst_axis_1e-16_ohm_m2": 22.4}, "structure": {"cell": {"a": 4.02, "b": 4.371, "c": 6.335, "alpha": 95.36, "beta": 101.69, "gamma": 101.3}, "sites": [["La", "2i", 0.0515, 0.2713, 0.2555], ["Ni", "2i", 0.4759, 0.2856, 0.8523], ["C", "2i", 0.4944, 0.087, 0.5887]], "relaxed_in": "r²SCAN", "starting_structure": "a calculated one from the Alexandria database"}, "ground_state": {"method": "r²SCAN", "program": "dft", "energy_above_hull_meV_per_atom": 52, "magnetic_order": "none"}, "notes_on_the_results": {"notes": ["The plasma frequency is 3.93 eV at 7° from [111], 3.40 at 26° from [01−1] and 2.93 at 11° from a, with a root mean square of 3.44. On their own k-mesh, these sums have 0.55 states per eV and atom at the Fermi level.", "The resistivity times λ is 13.9 × 10⁻¹⁶ Ω m² at 4° from [111], 16.9 at 19° from [01−1] and 22.4 at 11° from a, with a harmonic mean of 17.1."]}, "run_times": {"this_property": ["r²SCAN single point with band energies, 3 runs (6 atoms, 462 k-points): from 7 s (bands at 320 k-points) to 18 s (bands at 1,042 k-points) on 16 vCPUs (AMD EPYC), summing to 33 s.", "BoltzTraP2, band interpolation and Boltzmann transport, 2 runs (6 atoms, 3 bands): 3 s (391 irreducible k-points) and 5 s (1,042 irreducible k-points) on 4 vCPUs (Intel Xeon).", "Together these used 9.3 vCPU-minutes."]}}